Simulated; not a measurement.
{"material": "ZnO with Li on 16.7% of the cation sites and In on 16.7% of the cation sites, stress-free", "series": ["ZnO with 8 Li on cation sites and 8 X on cation sites, in a cell of 48 formula units, stress-free: the element X changes", "ZnO with n Li on cation sites and n In on cation sites, in a cell of 48 formula units, stress-free: the number n changes"], "method": "Plane-wave PAW DFT in our DFT code, with static nuclei, in a neutral periodic cell of 48 formula units, Zn32Li8In8O48. Structures were searched with the learned potential PET-MAD, which also proposed the steps, and relaxed on r²SCAN+rVV10's forces at the k-point (¼, ¼, ¼). Values in r²SCAN, PBEsol and LDA are each relaxed again in that functional, on its own lattice, and HSE06's are single points on the r²SCAN+rVV10 structures. Energies, gaps and charges are taken on four k-points that include Γ, after a search for lower electronic states, which also tries spin in the main method, and in the others if the gap is narrow. A gap is between the last filled and the first empty level there, a defect's included. The smooth cutoff is centred at 570 eV, or 510 eV in HSE06. The cell's size and c/a are free, and it keeps its hexagonal or cubic shape. The cations are in one fixed quasi-random arrangement. Coordinations are Hoppe's effective ones, with their weighted bond lengths. The layered structure is the wurtzite's own cell, relaxed with each column's mean buckling held at zero, so it needn't be a minimum. Rock salt and zinc blende have a quasi-random arrangement of their own. Two cells' levels are lined up by the mean electrostatic potential at their O atoms. There is no vibrational, surface or interface energy.", "known_errors": ["The checks against measurements give mean differences, for r²SCAN+rVV10 unless another method is named. Our marks were set beforehand. A value's is in brackets, and changes between compositions or stresses have to be within 50% of their size, with 80% going the right way.", "The lattice constant a, against AlScN and GaScN films: 0.8% off on 13 values (mark 1%); the changes are 31% off; 9 of 9 go the right way. This met our marks.", "The ratio c/a, against AlScN, AlBN, GaScN and ZnMgO films: 0.9% off on 20 values (mark 1.5%); the changes are 33% off; 12 of 12 go the right way. This met our marks.", "The HSE06 gap, against AlScN, AlBN, AlYN and ZnMgO films: 12% off on 13 values (mark 10%); the changes are 39% off; 7 of 8 go the right way. This missed our marks.", "The dopant's share past which rock salt is lower than wurtzite, against where it first appears in films: 33% off on 4 values (mark 25%). This missed our marks. It's 49% against 35 to 40% in AlScN, 37% against 58% in ZnMgO, and 19% against 30% in AlCrN.", "Other dopants weren't checked, nor the effects of vacancies or strain.", "VASP's r²SCAN+rVV10 differs by 1% on 7 energies (of 339 meV per formula unit on average).", "In undoped crystals, on 33 energies (of 350 meV per formula unit on average), the differences from the RPA are 3% for r²SCAN+rVV10, 5% for r²SCAN, 9% for PBEsol, 6% for LDA and 4% for HSE06.", "A doped cell's stress-free phases are searched twice, the second time harder. So a lower form may remain.", "Another quasi-random arrangement of the dopants changed 36 energies between phases by 5% on average, and 27 meV per formula unit at most."], "energy_over_the_wurtzite_phase_meV_per_formula_unit": {"layered hexagonal (held flat)": {"r²SCAN+rVV10": 43.0, "r²SCAN": 50.8, "PBEsol": 55.6, "LDA": 54.9, "HSE06": 59.8, "methods_agree_on_the_sign": "yes"}, "rock salt": {"r²SCAN+rVV10": -12.6, "r²SCAN": 34.9, "PBEsol": 55.7, "LDA": 38.3, "HSE06": 86.6, "methods_agree_on_the_sign": "no"}, "zinc blende": {"r²SCAN+rVV10": 8.9, "r²SCAN": 8.3, "PBEsol": 4.4, "LDA": 4.1, "HSE06": 9.7, "methods_agree_on_the_sign": "yes"}}, "lowest_of_these": {"r²SCAN+rVV10": "rock salt", "r²SCAN": "wurtzite", "PBEsol": "wurtzite", "LDA": "wurtzite", "HSE06": "wurtzite"}, "changes": {"from": "ZnO, stress-free", "the layered hexagonal (held flat) phase's energy over the wurtzite phase's, in meV per formula unit": {"r²SCAN+rVV10": -64.6, "r²SCAN": -68.0, "PBEsol": -66.1, "LDA": -69.5, "HSE06": -71.4, "methods_agree_on_the_sign": "yes"}, "the rock salt phase's energy over the wurtzite phase's, in meV per formula unit": {"r²SCAN+rVV10": -164.3, "r²SCAN": -171.0, "PBEsol": -168.5, "LDA": -178.4, "HSE06": -176.8, "methods_agree_on_the_sign": "yes"}, "the zinc blende phase's energy over the wurtzite phase's, in meV per formula unit": {"r²SCAN+rVV10": -8.5, "r²SCAN": -9.7, "PBEsol": -9.6, "LDA": -9.1, "HSE06": -13.2, "methods_agree_on_the_sign": "yes"}, "the wurtzite phase's gap, in eV": {"r²SCAN+rVV10": -0.47, "r²SCAN": -0.5, "PBEsol": -0.38, "LDA": -0.43, "HSE06": -0.71, "methods_agree_on_the_sign": "yes"}, "the wurtzite phase's last filled and first empty levels, in eV": {"HSE06": [0.24, -0.47]}}, "phases": {"wurtzite": {"search": "PET-MAD relaxed 51 starts, of which 51 kept this phase, and r²SCAN+rVV10 refined 2.", "r²SCAN+rVV10": {"a_A": 3.285, "c_A": 5.126, "c_over_a": 1.56, "mean_u": 0.39, "least_and_most_buckling_of_a_column_A": [0.38, 0.65], "volume_per_cation_site_A3": 23.95, "by_element": {"Zn": {"coordination": 3.9, "bond_A": 1.965, "bader_charge_e": 1.28}, "Li": {"coordination": 3.9, "bond_A": 1.962, "bader_charge_e": 0.89}, "In": {"coordination": 4.0, "bond_A": 2.067, "bader_charge_e": 1.84}, "O": {"coordination": 3.9, "bond_A": 1.986, "bader_charge_e": -1.31}}}, "r²SCAN": {"a_A": 3.294, "c_A": 5.158}, "PBEsol": {"a_A": 3.285, "c_A": 5.174}, "LDA": {"a_A": 3.244, "c_A": 5.099}, "gap_eV": {"r²SCAN+rVV10": 0.74, "r²SCAN": 0.76, "PBEsol": 0.34, "LDA": 0.38, "HSE06": 1.86}}, "layered hexagonal (held flat)": {"r²SCAN+rVV10": {"a_A": 3.468, "c_A": 4.455, "c_over_a": 1.285, "mean_u": 0.5, "least_and_most_buckling_of_a_column_A": [0.0, 0.0], "volume_per_cation_site_A3": 23.2, "by_element": {"Zn": {"coordination": 4.2, "bond_A": 2.019, "bader_charge_e": 1.3}, "Li": {"coordination": 4.1, "bond_A": 2.043, "bader_charge_e": 0.9}, "In": {"coordination": 4.8, "bond_A": 2.104, "bader_charge_e": 1.87}, "O": {"coordination": 4.4, "bond_A": 2.043, "bader_charge_e": -1.33}}}, "r²SCAN": {"a_A": 3.477, "c_A": 4.475}, "PBEsol": {"a_A": 3.471, "c_A": 4.484}, "LDA": {"a_A": 3.428, "c_A": 4.425}, "gap_eV": {"r²SCAN+rVV10": 0.62, "r²SCAN": 0.68, "PBEsol": 0.26, "LDA": 0.29, "HSE06": 1.72}, "last_filled_and_first_empty_levels'_shifts_from_the_wurtzite_phase_eV": {"HSE06": [0.26, 0.11]}}, "rock salt": {"search": "PET-MAD relaxed 51 starts, of which 51 kept this phase, and r²SCAN+rVV10 refined 2.", "r²SCAN+rVV10": {"a_A": 4.303, "volume_per_cation_site_A3": 19.92, "by_element": {"Zn": {"coordination": 5.8, "bond_A": 2.13, "bader_charge_e": 1.33}, "In": {"coordination": 5.9, "bond_A": 2.16, "bader_charge_e": 1.92}, "Li": {"coordination": 5.6, "bond_A": 2.172, "bader_charge_e": 0.9}, "O": {"coordination": 5.9, "bond_A": 2.145, "bader_charge_e": -1.35}}}, "r²SCAN": {"a_A": 4.317}, "PBEsol": {"a_A": 4.315}, "LDA": {"a_A": 4.263}, "gap_eV": {"r²SCAN+rVV10": 1.59, "r²SCAN": 1.59, "PBEsol": 0.94, "LDA": 1.13, "HSE06": 2.72}, "last_filled_and_first_empty_levels'_shifts_from_the_wurtzite_phase_eV": {"HSE06": [-0.25, 0.61]}}, "zinc blende": {"search": "PET-MAD relaxed 51 starts, of which 51 kept this phase, and r²SCAN+rVV10 refined 2.", "r²SCAN+rVV10": {"a_A": 4.581, "volume_per_cation_site_A3": 24.04, "by_element": {"Zn": {"coordination": 3.9, "bond_A": 1.965, "bader_charge_e": 1.27}, "In": {"coordination": 4.0, "bond_A": 2.059, "bader_charge_e": 1.81}, "Li": {"coordination": 3.9, "bond_A": 1.961, "bader_charge_e": 0.89}, "O": {"coordination": 4.0, "bond_A": 1.985, "bader_charge_e": -1.3}}}, "r²SCAN": {"a_A": 4.598}, "PBEsol": {"a_A": 4.594}, "LDA": {"a_A": 4.533}, "gap_eV": {"r²SCAN+rVV10": 0.96, "r²SCAN": 1.0, "PBEsol": 0.56, "LDA": 0.59, "HSE06": 2.12}, "last_filled_and_first_empty_levels'_shifts_from_the_wurtzite_phase_eV": {"HSE06": [-0.26, 0.0]}}}, "r²SCAN+rVV10_structure_of_the_wurtzite_phase": {"cell_A": [[9.855, 0.0, 0.0], [0.0, 11.38, 0.0], [0.0, 0.0, 10.252]], "fractional_positions": {"Zn": "0.9841 0.0032 0.9967; 0.1685 0.2353 0.0045; 0.0076 0.1645 0.2494; 0.9933 0.0039 0.4993; 0.1685 0.2432 0.4990; 0.0033 0.1666 0.7485; 0.1778 0.4049 0.7490; 0.0035 0.6728 0.2631; 0.1678 0.9322 0.2461; 0.0035 0.4972 0.5200; 0.9880 0.6665 0.7482; 0.1732 0.9484 0.7520; 0.3291 0.1677 0.2494; 0.4986 0.4004 0.2505; 0.4986 0.2396 0.5218; 0.3383 0.4902 0.0019; 0.5103 0.7652 0.9834; 0.4959 0.9337 0.2455; 0.5103 0.7639 0.5151; 0.4896 0.9233 0.7519; 0.8291 0.2352 0.9966; 0.6601 0.1564 0.2493; 0.6619 0.9970 0.4948; 0.8303 0.2416 0.5066; 0.6659 0.1560 0.7426; 0.8241 0.4092 0.7500; 0.6594 0.5007 0.9872; 0.8323 0.9235 0.2427; 0.6669 0.5026 0.5196; 0.8313 0.7569 0.5046; 0.6641 0.6703 0.7623; 0.8279 0.9182 0.7606", "Li": "0.1696 0.4084 0.2556; 0.3346 0.0040 0.9979; 0.3393 0.0095 0.4932; 0.3300 0.1598 0.7386; 0.5009 0.4165 0.7524; 0.3473 0.6594 0.7639; 0.6654 0.9893 0.9968; 0.8319 0.7588 0.0003", "In": "0.0023 0.4955 0.9927; 0.1656 0.7647 0.9707; 0.1766 0.7673 0.5280; 0.4947 0.2358 0.9684; 0.3308 0.6671 0.2275; 0.3362 0.4922 0.5050; 0.8390 0.4090 0.2574; 0.6730 0.6725 0.2394", "O": "0.9983 0.0030 0.1910; 0.1638 0.2522 0.1934; 0.9961 0.1691 0.4410; 0.1578 0.4164 0.4447; 0.9941 0.0000 0.6906; 0.1625 0.2477 0.6877; 0.9981 0.1697 0.9412; 0.1753 0.4085 0.9447; 0.0043 0.5070 0.1980; 0.1571 0.7595 0.1870; 0.0066 0.6669 0.4579; 0.1603 0.9242 0.4377; 0.9988 0.4956 0.7135; 0.1656 0.7510 0.7282; 0.9914 0.6680 0.9428; 0.1609 0.9377 0.9418; 0.3307 0.0052 0.1891; 0.5019 0.2441 0.1807; 0.3380 0.1784 0.4383; 0.5137 0.4129 0.4431; 0.3339 0.9961 0.6743; 0.5048 0.2496 0.7093; 0.3182 0.1584 0.9290; 0.5000 0.4163 0.9434; 0.3366 0.4896 0.2018; 0.5021 0.7616 0.1879; 0.3370 0.6710 0.4391; 0.5009 0.9141 0.4350; 0.3319 0.5017 0.7022; 0.5001 0.7479 0.7003; 0.3382 0.6622 0.9791; 0.4924 0.9220 0.9401; 0.6672 0.9978 0.1898; 0.8313 0.2407 0.1925; 0.6649 0.1676 0.4421; 0.8347 0.4181 0.4580; 0.6663 0.9932 0.6851; 0.8330 0.2469 0.6957; 0.6745 0.1539 0.9365; 0.8252 0.4079 0.9517; 0.6638 0.4939 0.1924; 0.8481 0.7542 0.1954; 0.6683 0.6647 0.4441; 0.8328 0.9161 0.4380; 0.6694 0.5045 0.7061; 0.8290 0.7502 0.6933; 0.6690 0.6663 0.9603; 0.8325 0.9133 0.9456"}}, "run_times": ["one phase's search with PET-MAD, and its r²SCAN+rVV10 relaxations in our DFT code, 6 runs (96 atoms): 90 to 263 s each on 8 vCPUs (AMD EPYC 9755, Intel Xeon).", "one route's r²SCAN+rVV10 relaxations and elastic bands in our DFT code, with starts and steps from PET-MAD (96 atoms): 623 s on 8 vCPUs (AMD EPYC 9755).", "r²SCAN+rVV10 single points in our DFT code, with a search for lower electronic states and Bader charges (96 atoms): 739 s on 8 vCPUs (AMD EPYC 9755).", "the phases, bands and saddle relaxed again in r²SCAN, in our DFT code, with steps from PET-MAD (96 atoms): 574 s on 8 vCPUs (AMD EPYC 9755).", "r²SCAN single points in our DFT code, with a search for lower electronic states (96 atoms): 351 s on 8 vCPUs (AMD EPYC 9755).", "the phases, bands and saddle relaxed again in PBEsol, in our DFT code, with steps from PET-MAD (96 atoms): 405 s on 8 vCPUs (AMD EPYC 9755).", "PBEsol single points in our DFT code, with a search for lower electronic states (96 atoms): 637 s on 8 vCPUs (AMD EPYC 9755).", "the phases, bands and saddle relaxed again in LDA, in our DFT code, with steps from PET-MAD (96 atoms): 494 s on 8 vCPUs (AMD EPYC 9755).", "LDA single points in our DFT code, with a search for lower electronic states (96 atoms): 531 s on 8 vCPUs (AMD EPYC 9755).", "HSE06 single points in our DFT code, with a search for lower electronic states (96 atoms): 122 s on one H100."]}